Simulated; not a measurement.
{"property": "migration barrier of a dopant or an impurity", "host": "Y2O3", "host_structure": "bixbyite", "guest": "Cu", "defect": "interstitial Cu", "charge": 1, "unpaired_electrons": 0, "choice_of_charge": "A rough first look in r²SCAN tried the charges +2, +1 and 0. This one was taken as the lowest of those over part of the gap. It needn't be the stable one at a given Fermi level.", "definition": "The highest point of the lowest path that was found on which the guest can travel without end in at least one direction, counted from the defect's lowest form (a form is a relaxed local minimum), at a fixed charge and spin. As for diffusion in equilibrium, the path needn't pass through that form, though a guest that starts there has to get out of it first. The guest may take a host atom's site while that atom stays beside it (within 3.3 Å for the lowest form, unless the path has a lower one, and about 4.7 Å on the way, or 0.3 Å more in the larger cell). It leaves out the energy to form the defect, and any trapping at others.", "method": "Plane-wave PAW DFT in our DFT code, on the host's r²SCAN lattice, with the supercell fixed and all atoms free. Forms were relaxed from many starts and joined by climbing-image elastic bands, in r²SCAN at 420 eV, in 80 sites with one mean-value k-point. The search then went on from its low forms and hops in 320 sites with the Γ point. In all it took 75 relaxations and 36 bands in r²SCAN. r²SCAN's barrier is from single points on the deciding structures, at 520 eV with one mean-value k-point. HSE06's adds to each of those the change from r²SCAN to HSE06 in the 80-site cell, where both relaxed the forms and the bands. HSE06 had no search of its own. The barrier has no spin polarisation. Single points at 420 eV, with the searches' k-points, then tested the lowest form and the highest saddle against r²SCAN's triplet and, if that lay under 2.5 eV above, against a start with opposite spins. Warnings about magnetism can come from those. A charged cell has a uniform background, and no correction, which would nearly cancel in a barrier. There is no zero-point, thermal, spin–orbit or added dispersion term.", "known_errors": "Against measured barriers of interstitials, r²SCAN missed 13 in covalent semiconductors, mostly silicon, by 0.11 eV on average (at worst 0.75 too low); 5 of H, Li and He in TiO₂, SnO₂ and In₂O₃ by 0.42 eV on average (at worst 1.15 too low); and 10 loosely measured ones, most in nitrides, by 0.43 eV on average (at worst 1.15 too low). HSE06 did about as well. None was of a halogen or in HfO₂, ZrO₂ or Al₂O₃, and a measured barrier can include trapping or be along a harder direction. The search can miss a lower form or path. A second one, with other random starts and twice the effort, moved 3 of 97 barriers by over 0.1 eV. VASP, on the same structures, came within 0.02 eV of 18 r²SCAN barriers of closed-shell defects in hosts with a gap, on average, and 0.11 at worst.", "doubts": ["Some of these results are doubtful; see the notes after them."], "migration_barrier_eV": {"r2SCAN": 0.83, "HSE06": 0.79}, "r2SCAN_barrier_is_for_travel": "in all three dimensions", "directions": {"about": "These are r²SCAN's as relaxed, and those by extent count from form A. Directions and planes are in the conventional cell, and stand for their equivalents, which together may span more dimensions than one path does. All but the lowest had a lighter search, and so are upper bounds.", "r2SCAN_barriers_by_extent_of_travel_eV": {"in all three dimensions": 0.83}}, "path": {"about": "Structures and energies here are r²SCAN's as relaxed, before the final single points, and energies count from form A. A letter stands for all of a form's copies by symmetry, and a hop may be taken either way. Up to five of the lowest forms are listed, with those on the path. Other atoms than those named may lie well off their sites.", "forms": {"A": {"r2SCAN_energy_eV": 0.0, "is": "Cu between the sites. Nearest to the guest are 3 O at 1.91 to 1.97 Å."}, "B": {"r2SCAN_energy_eV": 0.37, "is": "Cu between the sites. Nearest to the guest are 3 O at 2.07 Å."}}, "hops": [{"hop": 1, "between": ["A", "A"], "largest_moves": "Cu by 2.7 Å", "r2SCAN_energies_along_it_eV": [0.0, 0.11, 0.45, 0.73, 0.83, 0.83, 0.44, 0.1, 0.0], "is_the_highest": true}, {"hop": 2, "between": ["A", "A"], "largest_moves": "Cu by 0.9 Å", "r2SCAN_energies_along_it_eV": [0.0, 0.04, 0.05, 0.04, 0.0]}], "a_sequence_of_hops_that_repeats": [1, 2], "at_the_highest_saddle": "Nearest to the guest are 3 O at 2.15 to 2.16 Å, 1 Y at 2.49 Å and 3 O at 2.56 to 2.59 Å."}, "r2SCAN_as_relaxed_by_sites_in_the_supercell_eV": {"80": 0.87, "320": 0.83, "80, for the larger cell's form and saddle": 0.87}, "structures": {"about": "The cells are the host's r²SCAN ones. The atoms are those within 4.5 Å of the guest, in Å from it, as r²SCAN relaxed them. The saddle needn't lie beside the lowest form.", "space_group": "Ia-3 (206)", "conventional_cell_ang": [[10.609, 0.0, 0.0], [0.0, 10.609, 0.0], [0.0, 0.0, 10.609]], "supercell_ang": [[-10.609, 10.609, 10.609], [10.609, -10.609, 10.609], [10.609, 10.609, -10.609]], "lowest_form": ["Cu 0.00 0.00 0.00", "O -1.41 0.97 0.83", "O 0.72 0.97 -1.50", "O 1.08 -1.37 0.91", "Y -0.44 -0.50 2.53", "Y 2.48 -0.46 -0.75", "Y -0.35 2.71 -0.35", "O -1.81 -1.46 -1.60", "Y -0.36 -2.79 -0.35", "O -1.73 -1.94 1.29", "O 1.07 -1.93 -1.94", "Y -3.05 -0.45 0.01", "Y -0.32 -0.46 -3.05", "O 3.50 0.60 0.92", "O 1.00 1.04 3.37", "O 1.03 3.41 1.27", "Y 2.63 2.20 2.30", "Y -2.66 2.26 2.33", "O -1.89 0.65 3.73", "Y 1.98 2.25 -3.00", "O 3.61 1.06 -1.97", "O -1.72 3.42 -1.96", "O 0.72 -1.83 3.85", "Y 1.97 -3.07 2.32", "O 1.15 3.85 -1.61", "O -1.84 3.86 0.94", "O 0.72 -4.33 0.83", "O -1.70 1.05 -4.02", "O -4.15 0.61 -1.61"], "highest_saddle": ["Cu 0.00 0.00 0.00", "O -2.13 0.14 0.25", "O 0.16 0.24 -2.14", "O 0.26 -2.14 0.14", "Y -1.43 -1.45 -1.45", "O -0.13 0.18 2.55", "O 0.20 2.55 -0.14", "O 2.58 -0.15 0.18", "Y -1.23 1.88 1.52", "Y 1.54 -1.25 1.88", "Y 1.90 1.52 -1.25", "O -2.74 -0.15 -2.63", "O -2.61 -2.76 -0.15", "O -0.13 -2.63 -2.76", "Y -3.47 1.46 -1.20", "Y -1.18 -3.49 1.46", "Y 1.48 -1.20 -3.49", "O -2.68 3.06 0.20", "O 0.22 -2.70 3.06", "O 3.08 0.20 -2.70", "O 0.29 3.08 2.73", "O 2.75 0.28 3.08", "O 3.10 2.73 0.28", "Y -3.83 -1.21 1.11", "Y -1.19 1.11 -3.85", "Y 1.13 -3.85 -1.21", "O -2.66 -2.23 2.72", "O -2.21 2.72 -2.68", "Y -1.18 -1.19 4.10", "Y -1.18 4.10 -1.20", "O 2.74 -2.68 -2.23", "Y 4.13 -1.20 -1.19"]}, "notes_on_the_results": {"doubts": ["The test that the top is a first-order saddle didn't settle."]}, "warnings_in_any_run_including_those_set_aside": {"cutoff_below_recommended": "The cutoff of 420 eV is below the recommended 500 eV.", "neb_end_point": "The first end point is at least 0.360 eV higher than another geometry on the same side of the energy maximum, so the barrier from this end point is underestimated.", "barrier_in_doubt": "Irregular forces or failed SCFs left it unclear whether the highest-energy image is a first-order saddle point."}, "run_times": ["a first look at one charge, with several r²SCAN relaxations side by side, in our DFT code (81 atoms): 371 s on 16 vCPUs (AMD EPYC).", "a stretch of the search, which is many r²SCAN relaxations and elastic bands, in our DFT code, 3 runs (81 to 321 atoms): 234 to 4,058 s each on 16 vCPUs (AMD EPYC).", "r²SCAN single point, in our DFT code, 2 runs (81 atoms): 23 to 28 s each on 16 vCPUs (AMD EPYC).", "r²SCAN single point, at the higher cutoff and on the finer mesh, in our DFT code, 3 runs (321 atoms): 172 to 194 s each on 16 vCPUs (AMD EPYC).", "relaxations in r²SCAN and then in HSE06, in our DFT code (81 atoms): 73 s on 16 vCPUs (AMD EPYC).", "elastic bands in r²SCAN and then in HSE06, with their ends' relaxations, in our DFT code, 2 runs (81 atoms): 391 to 553 s each on 16 vCPUs (AMD EPYC).", "HSE06 single point, in our DFT code (81 atoms): 61 s on 16 vCPUs (AMD EPYC).", "r²SCAN single points that test a closed shell against spin-polarised states, in our DFT code, 3 runs (81 to 321 atoms): 66 to 496 s each on 16 vCPUs (AMD EPYC)."]}